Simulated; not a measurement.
{"formula": "Hf3Ru3GeSi2", "space_group": "P-62m", "property": "band gap", "method": {"name": "HSE06, without phonons or spin–orbit coupling", "program": "dft", "known_error": "In our tests HSE06 closed several narrow gaps, of up to 0.3 eV, and an optical one of 0.75 eV. A zero can also be false where the real crystal has a lower symmetry."}, "structure": {"cell": {"a": 6.614, "c": 3.754}, "sites": [["Hf", "3f", 0.4206, 0, 0], ["Ru", "3g", 0.7494, 0, 0.5], ["Ge", "1a", 0, 0, 0], ["Si", "2d", "1/3", "2/3", 0.5]], "relaxed_in": "r²SCAN", "starting_structure": "a calculated one from the Open Quantum Materials Database"}, "values": {"band_gap_eV": 0.0}, "ground_state": {"method": "r²SCAN", "program": "dft", "energy_above_hull_meV_per_atom": 58, "band_gap_eV": 0.0, "band_gap_with_spin_orbit_eV": 0.0, "magnetic_order": "none"}, "run_times": {"this_property": ["HSE06 single point with band energies (9 atoms, 112 k-points, bands at 9 k-points): 55 s on 16 vCPUs (AMD EPYC)."]}}